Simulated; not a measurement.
{"formula": "SrCaLa2Se4", "space_group": "P2/m", "property": "optical response and colour of a metal", "method": {"name": "r²SCAN+rVV10", "program": "dft", "known_error": "In our tests on 21 metals, its reflectance near 633 nm missed the measured one by 4 percentage points in the median, but by 19 to 28 in copper, TiN and AuAl₂, and in an earlier test by 38 in VN."}, "notes": ["The spectrum is that of independent particles, without local fields or spin–orbit coupling. The free electrons' damping isn't calculated, but taken as 0.1 eV. The transitions between bands are smeared by 0.1 eV, and their lifetimes, which would smooth peaks and dips, are left out.", "A reflectance is a flat surface's at normal incidence, and the colour is that of its mirror reflection in daylight. They and ε are means over polarisations. The film is free-standing and has that mean ε, and the sunlight is AM1.5G. The sphere is far smaller than the wavelength, and a value for a range is a mean over photon energy. The dip is the lowest clear local minimum from 390 to 750 nm, and its place is only rough.", "r²SCAN+rVV10 misplaces the f levels of La, so the transitions from or to them are unreliable.", "The lowest plasmon is taken as the first energy at which ε₁ rises through zero with an ε₂ under 2, or under 5 if that zero is sharp. The strongest peak of energy loss can lie far higher."], "values": {"unscreened_plasma_energy_of_free_electrons_eV": 3.74, "least_unscreened_plasma_energy_over_polarisations_eV": 3.25, "polarisation_of_plasmon_and_onset": "in the direction in which the crystal conducts best", "lowest_plasmon_eV": 1.56, "interband_onset_eV": null, "width_of_clear_window_above_plasmon_eV": 0.0, "reflectance_percent": {"450 nm": 10, "550 nm": 11, "633 nm": 17, "650 nm": 17}, "permittivity_at_633_nm": {"ε1": 1.2, "ε2": 2.4}, "dip_in_reflectance": {"wavelength_nm": 490, "reflectance_percent": 9}, "interband_ε2": {"0.5 eV": 1.8, "0.75 eV": 7.9, "1 eV": 3.1, "1.25 eV": 1.4, "1.5 eV": 1.2, "2 eV": 2.0, "3 eV": 0.74, "5 eV": 7.2}, "colour_CIELAB": {"L*": 42, "a*": 9, "b*": 5, "C*": 10}, "sunlight_absorbed_by_an_opaque_piece_percent": 62, "daylight_through_a_10_nm_film_percent": 82, "width_of_hyperbolic_range_eV": 0.0, "absorption_of_a_small_sphere_in_water_um2_per_um3": {"400 to 700 nm": 10, "700 to 1350 nm": 27}, "mean_interband_ε2_from_800_to_2500_nm": 3.1}, "structure": {"cell": {"a": 7.397, "b": 4.266, "c": 7.501, "beta": 109.13}, "sites": [["Sr", "1a", 0, 0, 0], ["Ca", "1e", 0.5, 0.5, 0], ["La", "1f", 0, 0.5, 0.5], ["La", "1g", 0.5, 0, 0.5], ["Se", "2m", 0.2585, 0, 0.7572], ["Se", "2n", 0.2553, 0.5, 0.2475]], "relaxed_in": "r²SCAN+rVV10", "starting_structure": "a calculated one from the Alexandria database"}, "ground_state": {"method": "r²SCAN+rVV10", "program": "dft", "energy_above_hull_meV_per_atom": 56, "magnetic_order": "none"}, "notes_on_the_results": {"notes": ["The free electrons' plasma energy is 3.74 eV (4.0 along b, 4.0 along a and 3.3 perpendicular to the ab plane). The plasmon is given for light polarised in the direction in which the crystal conducts best. With the transitions between bands, the lowest plasmon lies at 1.56 eV, where that polarisation's ε₁ rises through zero and ε₂, with the free electrons' part, is 1.9.", "Up to 8 eV, the mean ε₂ of the transitions between bands has local peaks of 8.1 at 0.8 eV, 2.6 at 1.9 eV and 8.7 at 6.8 eV. For light polarised in the direction in which the crystal conducts best, the ε₂ of the transitions between bands is already over 1 at 0.3 eV, the lowest energy that is looked at, so no onset is given. But it falls under 1 higher up. Counting only energies below 5 eV, it stays there longest from 2.51 eV, and that stretch ends at 3.40 eV. It is over 1 at the plasmon, so no clear window, in which it would stay under 1, opens there.", "At 633 nm, by axis, ε is 0.49 + 3.4i along a, 0.54 + 3.3i along b and 2.5 + 0.64i perpendicular to the ab plane. Depending on the polarisation, the reflectance runs from 6 to 23%, a contrast of 17 points.", "Between 0.5 and 5 eV, a small sphere of it in water absorbs with its most prominent peak at 1.32 eV, where its cross-section for each volume is 81 μm² per μm³ and ε is −3.5 + 1.4i for the polarisation that absorbs most. The sphere's plasmon needs ε₁ near −3.5 and a small ε₂.", "From 1.56 eV to 1.63 eV, ε₁ is negative for one polarisation and positive for another, and that is the widest of several such stretches. But to count as hyperbolic it has to be larger in size than ε₂ in both, and no such range is 0.05 eV wide. Within that stretch it comes nearest at 1.59 eV, where ε is −0.44 + 1.4i perpendicular to the ab plane and 0.48 + 1.6i along a."]}, "run_times": {"this_property": ["r²SCAN+rVV10 single point with independent-particle optics (8 atoms, 250 k-points, 150 bands, k·p interpolation between the k-points): 73 s on 16 vCPUs (AMD EPYC)."]}}